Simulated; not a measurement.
{"formula": "Na2MnTe2", "space_group": "Ibam", "property": "altermagnetism and spin splitting", "method": {"name": "r²SCAN+rVV10", "program": "dft", "known_error": "Its classing of a given order agreed with a second analysis for all 137 antiferromagnets in our tests, so it is as sure as the calculated order and structure."}, "notes": ["The values leave out spin–orbit coupling.", "The remaining notes are on the crystal's structure and ground state.", "Without a U, the gap in r²SCAN+rVV10 of a compound with moments on an open d shell can be several times too narrow.", "r²SCAN+rVV10 can choose the wrong magnetic order, or give one to a crystal that really has none."], "values": {"is_altermagnet": false, "largest_spin_moment_within_a_sphere_μB": 4.19}, "structure": {"cell": {"a": 7.104, "b": 12.727, "c": 6.343}, "sites": [["Na", "8j", 0.1639, 0.3643, 0], ["Mn", "4a", 0, 0, 0.25], ["Te", "8j", 0.2217, 0.1197, 0]], "relaxed_in": "r²SCAN+rVV10", "starting_structure": "a calculated one from the Alexandria database"}, "ground_state": {"method": "r²SCAN+rVV10", "program": "dft", "energy_above_hull_meV_per_atom": 0, "magnetic_order": "antiferromagnetic"}, "notes_on_the_results": {"notes": ["In the calculated order, spins are opposed in all of the Mn–Mn pairs at 3.17 Å. The real crystal's pattern can be another.", "It isn't an altermagnet, since a translation takes one spin's atoms to the other's, which makes the two spins' bands the same at every k-point. None of the orders that were searched is one."]}}